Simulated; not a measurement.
{"formula": "K2LiVSe4", "space_group": "Fddd", "property": "orbital make-up of the electronic states", "method": {"name": "r²SCAN+rVV10, with Löwdin's projections of the states", "program": "our DFT code", "known_error": "In our tests on 61 crystals, our DFT code and VASP agreed within 0.05 eV on a centre and 1 point on a share nine times in ten, but another choice of orbitals often changes a share by 10 to 60% of itself, and typically moves a centre by 0.1 eV, or by 0.3 for an early metal's d and 0.7 for a metal's p."}, "notes": ["Our DFT code projects the states on free atoms' orbitals, made orthogonal by Löwdin's method, and our own script averages over energy, so counts and shares are approximate.", "A shell's centre is the mean energy of the middle 80% of its filled states, over all its element's atoms, and its marks are the means around their 10% and 90% points. Its count includes its share of the bonds, so a formally empty shell has one too.", "Energies are from the valence-band top, and states are counted down to −17 eV. A shell may have gaps between its marks, so its centre is a mean and needn't be a level. Weight in a distant band can pull a mark far out, and the centre too.", "The shares of the highest filled and the lowest empty state are means over any states that are degenerate with them. Those within 0.3 eV can differ, since a flatter band nearby can outweigh that state.", "The rest of the states lies in shells that aren't named, such as most elements' outer s, or in no orbital, as between the atoms. Most metals' empty p shells aren't projected on, so their neighbours' counts and shares take in part of that weight.", "These states are calculated without spin–orbit coupling, which would split Se 4p.", "The remaining notes are on the crystal's structure and ground state.", "The gap in r²SCAN+rVV10 is typically 20 to 30% too narrow, by our tests."], "structure": {"origin_choice": 2, "cell": {"a": 6.006, "b": 13.003, "c": 22.859}, "sites": [["K", "16g", 0.125, 0.125, 0.4444], ["Li", "8a", 0.125, 0.125, 0.125], ["V", "8b", 0.125, 0.125, 0.625], ["Se", "32h", 0.0937, 0.2734, 0.9324]], "relaxed_in": "r²SCAN+rVV10", "starting_structure": "a calculated one, made by putting other elements into a structure from the Materials Project or the Crystallography Open Database and relaxing it with the learned potential PET-OMat"}, "values": {"filled_shells": {"K 3p": {"electrons_per_atom": 6.0, "centre_eV": -13.38, "lower_mark_eV": -13.5, "upper_mark_eV": -13.3}, "V 3d": {"electrons_per_atom": 3.8, "centre_eV": -2.18, "lower_mark_eV": -4.4, "upper_mark_eV": -1.6}, "Se 4p": {"electrons_per_atom": 4.8, "centre_eV": -1.82, "lower_mark_eV": -2.9, "upper_mark_eV": -0.5}}, "shares_within_0.3_eV_of_the_valence_band_top_percent": {"Se 4p": 96, "V 3d": 2, "the rest": 2}, "shares_within_0.3_eV_of_the_conduction_band_bottom_percent": {"V 3d": 72, "Se 4p": 22, "the rest": 6}, "shares_of_the_highest_filled_state_percent": {"Se 4p": 98, "the rest": 2}, "shares_of_the_lowest_empty_state_percent": {"V 3d": 75, "Se 4p": 17, "the rest": 7}}, "ground_state": {"method": "r²SCAN+rVV10", "program": "our DFT code", "energy_above_hull_meV_per_atom": 0, "magnetic_order": "none"}, "notes_on_the_results": {"notes": ["The highest energy at which K 3p holds most of the states is −13.31 eV, and the next band begins 0.70 eV above that."]}, "run_times": {"this_property": ["Our DFT code, r²SCAN+rVV10 single point with density of states (16 atoms, 5×5×5 k-mesh, 11×11×11 k-mesh for the density of states): 77 s on 16 vCPUs (Intel Xeon)."]}}